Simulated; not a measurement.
{"formula": "ZrNiPtIn", "space_group": "F-43m", "property": "plasma frequency and Fermi velocity", "method": {"name": "r²SCAN", "program": "The DFT code and BoltzTraP2 26.3.1", "known_error": "In our tests on 28 metals, its plasma frequencies missed the measured ones by 13% in the median and were mostly too high, most of all in the magnets Fe and FeSn, at 1.7 and 2.6 times the measured."}, "notes": ["BoltzTraP2 interpolated the bands from 120 irreducible k-points. The sums over the Fermi surface are at 300 K, without spin–orbit coupling. The plasma frequency is Drude's, unscreened. All electrons are taken to have one mean free path λ, which isn't calculated. Correlations that make electrons heavier are left out."], "values": {"plasma_frequency_eV": 4.64, "rms_fermi_velocity_1e5_m_per_s": 4.57, "resistivity_times_mean_free_path_1e-16_ohm_m2": 10.7}, "structure": {"cell": {"a": 6.462}, "sites": [["Zr", "4a", 0, 0, 0], ["Ni", "4c", 0.25, 0.25, 0.25], ["Pt", "4d", 0.75, 0.75, 0.75], ["In", "4b", 0.5, 0.5, 0.5]], "relaxed_in": "r²SCAN", "starting_structure": "a calculated one from the Open Quantum Materials Database"}, "ground_state": {"method": "r²SCAN", "program": "dft", "energy_above_hull_meV_per_atom": 69, "magnetic_order": "none"}, "notes_on_the_results": {"notes": ["On their own k-mesh, these sums have 0.67 states per eV and atom at the Fermi level."]}, "run_times": {"this_property": ["r²SCAN single point with band energies, 3 runs (4 atoms, 9×9×9 k-mesh): from 6 s (bands at 47 k-points) to 18 s (bands at 320 k-points) on 4 vCPUs (AMD EPYC), summing to 34 s.", "BoltzTraP2, band interpolation and Boltzmann transport, 2 runs (4 atoms, 4 bands): 8 s (47 irreducible k-points) and 8 s (120 irreducible k-points) on 4 vCPUs (Intel Xeon).", "Together these used 3.3 vCPU-minutes."]}}